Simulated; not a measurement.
{"formula": "SmBiW2O9", "space_group": "Pnma", "property": "relaxed structure and ground state", "method": {"name": "r²SCAN+D4", "program": "our DFT code", "in_general": "The crystal is relaxed with density functional theory in our DFT code, a plane-wave PAW code, using r²SCAN+D4, with spin. That is r²SCAN, a meta-GGA functional, with the D4 correction for dispersion forces. DFT starts from a learned potential's guess (PET-MAD or PET-OMat) where that lies near the starting structure, and from the starting structure too where the guess goes far. A few collinear magnetic orders are tried wherever a moment survives, and the relaxation keeps the starting symmetry unless such an order lowers it. All this is at 0 K, for perfectly ordered crystals, without zero-point energy, spin–orbit coupling or a Hubbard U. D4 adds an attraction between pairs of atoms, whose strength goes by their elements, their numbers of neighbours and their estimated charges, and a term for triples. For many elements the pairs' strength can change abruptly with the number of neighbours, which put steps of up to 40 meV per atom in the energies of their measured crystals as we scaled the cells. Such steps turned up with Be, Na, Mg, K, Ca, Cr, Mn, Fe, Co, Ni, Rb, Sr, Tc, Ru, Pd, In, Sn, Cs, Ba, Eu, Re, Os, Tl and Pb, though seldom with some of them. Smaller ones, of up to about 7 meV per atom, also turned up with some of the other elements, most often Mo and W.", "caveats": ["Sm's empty 4f level may really lie below the conduction band, and narrow the gap.", "Holding 4f in the core leaves false steps in formation energy. Beyond La's own error against measurement, our sesquioxides in plain r²SCAN are bound too weakly by 0.4 eV for each Pr, 0.25 for Nd and 0.1 for Sm, and too strongly by up to 0.1 for Tb to Er and 0.2 for Tm.", "The steps are smaller in alloys. The energy above competing phases mostly cancels these steps. A frozen 4f shell overstates the lanthanides' contraction. In our r²SCAN tests against measured cells, insulators' volumes were typically 2% too large with Pr or Nd and 1 to 2% too small with Dy to Tm, against 0.5% too large with Y, La or Lu.", "Spin–orbit coupling, which is left out, may narrow this gap. In our tests on 266 insulators with bismuth, pooled over methods from PBE and r²SCAN to hybrids and G₀W₀, it took 0.45 eV off the gap in the median, and up to 1.7.", "Our PAW files hold the 4f electrons of Sm in the core, as those of a trivalent ion, so its 4f moments and levels are left out unless a method treats that shell by name."]}, "notes": ["Sm is calculated as trivalent, with its 4f electrons held in the core, so their moment and levels are left out. Its PAW file is pslibrary's, regenerated by Quantum ESPRESSO 7.5's atomic code with an added f projector that was set by agreement with VASP.", "Holding 4f in the core leaves false steps in formation energy. Beyond La's own error against measurement, our sesquioxides in plain r²SCAN are bound too weakly by 0.4 eV for each Pr, 0.25 for Nd and 0.1 for Sm, and too strongly by up to 0.1 for Tb to Er and 0.2 for Tm. Gd's and Lu's, with 4f in the valence, are 0.15 and 0.2 too weak on that scale. The steps are smaller in alloys. The energy above competing phases mostly cancels these steps. A frozen 4f shell overstates the lanthanides' contraction. In our r²SCAN tests against measured cells, insulators' volumes were typically 2% too large with Pr or Nd and 1 to 2% too small with Dy to Tm, against 0.5% too large with Y, La or Lu. Sm's empty 4f level may really lie below the conduction band, and narrow the gap."], "structure": {"cell": {"a": 32.336, "b": 5.653, "c": 3.994}, "sites": [["Sm", "4c", 0.1668, 0.25, 0.233], ["Bi", "4c", 0.0277, 0.25, 0.8023], ["W", "4c", 0.2939, 0.25, 0.2973], ["W", "4c", 0.4222, 0.25, 0.797], ["O", "4c", 0.24, 0.25, 0.2238], ["O", "4c", 0.2978, 0.25, 0.7426], ["O", "4c", 0.428, 0.25, 0.2424], ["O", "8d", 0.0281, 0.5222, 0.235], ["O", "8d", 0.1112, 0.5033, 0.2339], ["O", "8d", 0.1786, 0.0239, 0.729]], "relaxed_in": "r²SCAN+D4", "starting_structure": "a measured one from the Crystallography Open Database", "before_relaxation": {"space_group": "Pnma", "cell": {"a": 32.38, "b": 5.664, "c": 3.996}, "sites": [["Sm", "4c", 0.1665, 0.25, 0.236], ["Bi", "4c", 0.0275, 0.25, 0.7956], ["W", "4c", 0.294, 0.25, 0.3001], ["W", "4c", 0.4223, 0.25, 0.7982], ["O", "4c", 0.241, 0.25, 0.225], ["O", "4c", 0.2981, 0.25, 0.74], ["O", "4c", 0.4281, 0.25, 0.238], ["O", "8d", 0.028, 0.5203, 0.2371], ["O", "8d", 0.111, 0.5039, 0.24], ["O", "8d", 0.1787, 0.024, 0.733]]}}, "values": {"volume_Å3_per_atom": 14.04, "density_g_per_cm3": 7.92, "band_gap_eV": 3.47, "least_direct_gap_eV": 3.68, "magnetic_order_without_4f_moments": "none"}, "measured": ["Measured at an unlisted temperature: a = 32.380 Å, b = 5.664 Å and c = 3.996 Å (Li et al., Dalton Transactions, 2011; COD 7016237). The relaxed volume is 0.4% smaller. In the measured cell, the relaxed fractional coordinates put every atom within 0.04 Å of its measured place."], "notes_on_the_results": {"notes": ["Relaxed SmBiW₂O₉: space group Pnma, 52 atoms in the primitive cell, 14.04 Å³ per atom, 7.92 g/cm³", "Neighbours: Sm has 7 O at 2.30 to 2.42 Å [2 more O at 3.05 Å]. Bi has 6 O (2 at 2.22, 2 at 2.31 and 2 at 2.74 Å) [2 more O at 3.18 Å]. W1 has 5 O (4 at 1.77 to 1.81 and 1 at 2.22 Å) [WO₅ trigonal bipyramid]. W2 has 6 O (3 at 1.78 to 1.79 and 3 at 2.07 to 2.22 Å) [WO₆ octahedron, uneven bonds, angles 77 to 103°]. O1 and O5 have 1 W at 1.77 to 1.78 Å and 1 Sm at 2.30 to 2.37 Å. O2 and O3 have 2 W (1 at 1.78 to 1.79 and 1 at 2.22 Å) (169 to 173° apart). O4 has 1 W at 2.07 Å and 3 Bi (1 at 2.22, 1 at 2.31 and 1 at 2.74 Å). O6 has 1 W at 1.81 Å and 2 Sm at 2.39 and 2.42 Å. The shortest Bi–W distance is 3.44 Å, Sm–W 3.55 Å, Bi–Bi 3.70 Å, Sm–Sm 3.99 Å and W–W 3.99 Å.", "DFT ends in this structure both from the starting structure and from a learned potential's guess.", "Formation energy: −2.540 eV per atom, from rhombohedral Sm (space group R-3m), rhombohedral Bi (space group R-3m), bcc W (space group Im-3m) and O₂ molecules.", "Magnetism: no moments survive from a start with parallel spins. Sm's 4f moment is left out, since its 4f electrons are held in the core.", "Band gap (r²SCAN+D4): 3.47 eV, indirect, from a point near k = (0.34, 0.37, 0.5) to Γ. The least direct gap is 3.68 eV, at a point near k = (0, 0.21, 0). Spin–orbit coupling, which is left out, may narrow this gap. In our tests on 266 insulators with bismuth, pooled over methods from PBE and r²SCAN to hybrids and G₀W₀, it took 0.45 eV off the gap in the median, and up to 1.7. Here k is in the reciprocal axes of the conventional cell."]}, "run_times": {"this_calculation": ["The learned potential PET-OMat, first guess at the structure, which DFT may not use (52 atoms): 18 s on 4 vCPUs (AMD EPYC).", "Our DFT code, r²SCAN+D4 single point, 3 runs (52 atoms): from 20 s (20 k-points, spin-polarised) to 45 s (60 k-points) on 16 vCPUs (AMD EPYC), summing to 95 s.", "Our DFT code, r²SCAN+D4 relaxation, 2 runs (52 atoms): 33 s (20 k-points, 8 steps) and 33 s (18 k-points, 7 steps) on 16 vCPUs (AMD EPYC).", "Our DFT code, r²SCAN+D4 single point with band energies, 3 runs (52 atoms, 20 k-points): from 22 s (bands at 14 k-points) to 67 s (bands at 42 k-points) on 16 vCPUs, summing to 2.0 min.", "Together these used 76 vCPU-minutes."]}}